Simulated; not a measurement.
{"formula": "Y6SbP2Te3", "space_group": "C2/m", "property": "Mössbauer parameters", "of": {"nucleus": "121Sb"}, "method": {"name": "r²SCAN+rVV10", "program": "dft", "known_error": "In our tests its isomer shifts missed 16 measured ones by 0.5 mm/s on average, and its quadrupole couplings missed 83 measured ones of various elements, three of them Sb's, by 10% in the median."}, "notes": ["The parameters are for atoms at rest. Velocities are for the γ ray of 37.13 keV. The coupling is eQVzz, for the ground level's tabulated quadrupole moment Q of −543 mb (Stone, IAEA, INDC(NDS)-0833, 2021).", "The isomer shift is against InSb, from the density at the nucleus by a straight line that is fitted to the measured shifts of 16 sites. In our tests that line put InSb itself at +0.47 mm/s, and not at zero. How well it ranks similar crystals hasn't been tested.", "Spin–orbit coupling is left out, which can move the gradients at and beside Sb and Te. In our tests it moved some heavy elements' by next to nothing, and Bi's in Bi₂Se₃ by over half."], "values": {"sites": {"Sb": {"isomer_shift_mm_per_s": 1.64, "quadrupole_coupling_mm_per_s": -1.17, "Vzz_1e21_V_per_m2": 2.67, "asymmetry": 0.8, "Vzz_axis": "along a"}}}, "structure": {"cell": {"a": 18.611, "b": 4.186, "c": 8.576, "beta": 104.58}, "sites": [["Y", "4i", 0.1693, 0, 0.1194], ["Y", "4i", 0.1769, 0, 0.564], ["Y", "4i", 0.4846, 0, 0.7461], ["Sb", "2a", 0, 0, 0], ["P", "4i", 0.331, 0, 0.6622], ["Te", "2c", 0, 0, 0.5], ["Te", "4i", 0.338, 0, 0.1662]], "relaxed_in": "r²SCAN+rVV10", "starting_structure": "a calculated one from the Alexandria database"}, "ground_state": {"method": "r²SCAN+rVV10", "program": "dft", "energy_above_hull_meV_per_atom": 19, "magnetic_order": "none"}, "notes_on_the_results": {"notes": ["By Löwdin's projections, Sb's valence shell holds 1.49 s and 4.01 p electrons, of which the p orbital along the axis of Vzz holds 1.34 electrons, and the two across it 1.33 each on average. These counts move charge from anions to cations, so they compare only between sites with like neighbours, and to about 0.03 electron. In our tests an imbalance of under 0.2 electron followed the gradient poorly. In a few test crystals an s electron was worth about −19 mm/s of shift, and a p electron +1."]}, "run_times": {"this_property": ["r²SCAN+rVV10 single point with electric field gradients, 2 runs (12 atoms): 16 s (288 k-points) and 24 s (600 k-points) on 16 vCPUs (AMD EPYC).", "r²SCAN+rVV10 single point (12 atoms, 288 k-points): 20 s on 16 vCPUs (AMD EPYC).", "Together these used 16 vCPU-minutes."]}}